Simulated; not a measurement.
{"formula": "CaBi2O4", "space_group": "C2/m", "property": "point defect", "of": {"defect": "Cl on O's site", "site": ["O", "4i", 0.368, 0, 0.0434]}, "method": {"name": "HSE06 supercell at one k-point, with the atoms held where r²SCAN left them after a search in PBEsol, and corrected for its size", "program": "VASP 6.6.1, with our DFT code for the band gap and the permittivities, and pydefect 0.10.1 for the correction"}, "caution": "Some of these results are doubtful; see the notes after them.", "structure": {"cell": {"a": 11.241, "b": 3.519, "c": 6.653, "beta": 112.82}, "sites": [["Ca", "2a", 0, 0, 0], ["Bi", "4i", 0.2131, 0, 0.7294], ["O", "4i", 0.1831, 0, 0.3236], ["O", "4i", 0.368, 0, 0.0434]], "relaxed_in": "r²SCAN", "starting_structure": "a calculated one from the Alexandria database"}, "values": {"host_band_gap_eV": 2.91, "stable_charges": [1, -1], "further_charges_may_be_stable": true, "transition_levels": [{"charges": "+1/-1", "above_valence_band_eV": 2.85, "below_conduction_band_eV": 0.06}]}, "ground_state": {"method": "r²SCAN", "program": "our DFT code", "energy_above_hull_meV_per_atom": 27, "magnetic_order": "none"}, "notes_on_the_results": {"notes": ["Charges from +1 to −1 were calculated, in a supercell of 56 atoms whose images lie 9.7 Å apart. There, at one mean-value k-point, away from Γ, VASP relaxed 13 defect structures with PBEsol, and then, with r²SCAN, the best at each charge that the defect held. A relaxation stops, often at its first step in the second functional, once it is predicted to gain under 4 meV more in the first or 8 meV in the second, and that gain is counted. One that runs out of steps may have up to 50 meV left. The size correction (after Kumagai and Oba) uses a static permittivity of 7 to 43 by axis. Of two sites it is on the one that is lowest at a charge of +1, by 0.25 eV in PBEsol. Its other charges were started only there, and on another site its levels may differ.", "VASP then ran HSE06 on three of the defect's structures and on the perfect cell, with the atoms held. Those are the states that were stable in r²SCAN or might become so, and the hybrid hasn't tested any other charge. The valence-band top is the perfect cell's highest level, moved by r²SCAN's step from its k-point to the true top, and the gap of 2.9 eV is HSE06's by our DFT code. These values leave out spin–orbit coupling, which narrows the ground state's gap by 0.07 eV.", "As the Fermi level rises through the gap, the defect's charge goes from +1 to −1. (+1/−1) lies 2.85 eV above the valence-band top and 0.06 eV below the conduction-band bottom. It takes more than one electron at once, but there the charge 0 lies 0.05 eV higher by a hydrogen-like estimate, so near that a negative U isn't shown.", "Counting from the valence-band top, the study from r²SCAN's energies, in the same gap, has (+1/0) at 2.62 eV. That study's energy at a charge of 0 isn't plain r²SCAN's, whose self-interaction tends to spread a carrier. The trapped electron's energy is taken from its orbital, as calculated in the same structure without that carrier.", "At a charge of +1, it has 2 Ca at 2.77 Å, 2 Bi at 2.97 Å and 3 O at 2.99 to 3.28 Å, where O had 3 Bi at 2.14 to 2.70 Å, 2 Ca at 2.39 Å and 1 O at 3.24 Å (of which 1 Bi is now 4.29 Å away), and lies 1.6 Å off the site. At a charge of −1, it has 5 O at 2.94 to 3.51 Å, 2 Ca at 3.02 Å and 5 Bi at 3.03 to 3.52 Å, where O had 3 Bi at 2.14 to 2.70 Å, 2 Ca at 2.39 Å and 1 O at 3.24 Å (of which 1 Bi is now 4.09 Å away), and lies 2.1 Å off the site.", "At a charge of −1 it has moved so far that it is really an interstitial beside a vacancy. Only the nearest neighbours are listed, so longer bonds may be left out.", "No starting structure put a second electron into the first one's distortion, so a state with two may lie lower than any here, which would deepen its level or add one.", "A charge of 0 came out stable in r²SCAN, and here its energy is only an estimate, so the level that skips it may be false.", "The level (+1/−1) lies so near the conduction-band bottom that the charge −1 may not be stable. In such a compound of Bi, HSE06's gap may be too wide as well as too narrow, and the levels' depths err with it.", "The remaining notes are on the crystal's structure and ground state.", "The crystal lies 27 meV per atom above another structure of this formula, one from the Materials Project in space group C2/c.", "Without spin–orbit coupling, a wide gap in r²SCAN of an oxide of Bi is typically within about 10% of the measured edge of absorption."], "on_the_method": {"known_error": "Twenty donors' levels were 0.13 eV from measured ones on average, but the eight deeper than 0.1 eV were 0.3 off and the worst 1.2."}}, "run_times": {"this_property": ["Our DFT code, r²SCAN single point (7 atoms, 80 k-points): 6 s on 4 vCPUs (AMD EPYC).", "Our DFT code, HSE06 single point with band energies (7 atoms, 80 k-points, bands at 2 k-points): 36 s on 16 vCPUs (AMD EPYC).", "Our DFT code, r²SCAN single point with band energies (7 atoms, 225 k-points, bands at 4 k-points): 9 s on 4 vCPUs (AMD EPYC).", "Our DFT code, r²SCAN DFPT Γ-point phonons, permittivity and Born charges with their ground state (7 atoms, 120 k-points, further k-points of its own for the field's response): 20 s on 16 vCPUs (AMD EPYC).", "pydefect, finite-size charge corrections, 19 runs: 2 to 3 s each on 4 vCPUs, summing to 44 s.", "Its runs, timed or not, include those on the perfect crystal, and the semilocal search for the defect's structures."]}}